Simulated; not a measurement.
{"material": "amorphous Zr₀.₉Al₀.₁O₁.₆₇N₀.₁₉ on Si", "family": "amorphous insulators on silicon, germanium and other cubic channels", "design": {"channel": "Si", "host": "Zr", "guest": "Al", "share": 0.1, "nitrogen": 0.1}, "what": "one cell of amorphous Zr₀.₉Al₀.₁O₁.₆₇N₀.₁₉", "formula": "Al4Zr32N6O61", "method": "Quenched from the melt with the learned potential PET-MAD, which also gave the vibrations, and relaxed with its cell in r²SCAN (our DFT code). The gap with vibrations is from one snapshot, so its difference from the gap at rest is noisy. A gap is at Γ. It passes over one filled level for every 20 anions, and up to as many empty ones that are spread over fewer than ten atoms. The optical permittivity is from r²SCAN in VASP.", "check_against_measurements": {"summary": "This method failed its check, against internal photoemission from one group on 12 channels and photoemission from seven groups on silicon. Between channels, a change in the insulator's conduction edge over the channel's valence edge was 0.68 eV off (root mean square), where 0.5 was allowed and predicting no change gives 0.70. A change of insulator was 0.69 eV off for electrons, against 0.64, and 0.87 for holes, against 0.92. Without silica, both were about twice as far off as predicting no change. Against internal photoemission, the conduction edges of insulators other than silica lay 0.5 eV too low on silicon, on average, and 0.5 eV too high on germanium. Barriers for holes were 0.7 eV too high on average, and Al₂O₃'s and HfO₂'s on silicon 0.9 to 2.3 eV too high. Nine of the alloy channels weren't compared, SiGe among them. The channel's gap, which the barrier for electrons subtracts, is unchecked, as are the density, the permittivity and the bonds.", "properties": {}}, "caveats": ["By our own rule, a cell is partly crystallised if its cations' strongest Bragg peak is over half a perfect crystal's. Glassy ones have 0.15 to 0.4 of it, and some lie between.", "The hybrid's gaps of these glasses can miss those of real films by about 2 eV either way. Silica's is 9.9 eV against a measured 8.9 (Afanas'ev and Stesmans, 2000)."], "quench_ps": 13.8, "partly_crystallised": false, "density_g_cm3": 5.228, "optical_permittivity_zz": 4.73, "gap_ev": {"r2scan": 3.594, "hse06": 4.466, "dielectric_dependent_pbe0": 4.9, "dielectric_dependent_pbe0_with_vibrations": 4.557}, "cations": {"Al": {"anions_around": 5.25, "median_bond_angstrom": 1.875}, "Zr": {"anions_around": 6.656, "median_bond_angstrom": 2.152}}, "largest_force_left_ev_angstrom": 0.03, "structure_from_learned_potential": {"lattice_angstrom": [[10.925, 0.0, 0.0], [0.0, 10.925, 0.0], [0.0, 0.0, 10.925]], "sites_fractional": [["O", 0.925, 0.8595, 0.9873], ["Zr", 0.9764, 0.4554, 0.9419], ["Zr", 0.2791, 0.7792, 0.7659], ["Zr", 0.6747, 0.5509, 0.0078], ["O", 0.6656, 0.5735, 0.4272], ["O", 0.6428, 0.3402, 0.3781], ["O", 0.7867, 0.4453, 0.8844], ["Zr", 0.0179, 0.9346, 0.2805], ["Zr", 0.9122, 0.6983, 0.5426], ["Zr", 0.2697, 0.4315, 0.3968], ["O", 0.2546, 0.5857, 0.2818], ["O", 0.8311, 0.1224, 0.4437], ["Zr", 0.5318, 0.3044, 0.547], ["Zr", 0.3166, 0.5335, 0.1051], ["O", 0.9272, 0.0594, 0.6815], ["O", 0.4216, 0.1235, 0.2346], ["O", 0.121, 0.9035, 0.6794], ["O", 0.5724, 0.9027, 0.3873], ["Zr", 0.9371, 0.5497, 0.216], ["O", 0.5812, 0.1287, 0.5382], ["Zr", 0.461, 0.7795, 0.0143], ["Al", 0.2936, 0.2331, 0.6552], ["O", 0.5783, 0.744, 0.6027], ["O", 0.189, 0.867, 0.3909], ["N", 0.5, 0.5959, 0.1105], ["Zr", 0.1232, 0.5167, 0.6833], ["O", 0.8309, 0.2408, 0.7957], ["Zr", 0.7639, 0.2473, 0.2095], ["O", 0.2463, 0.3705, 0.7594], ["Zr", 0.7576, 0.9653, 0.396], ["N", 0.9941, 0.4057, 0.7607], ["O", 0.0976, 0.4692, 0.1216], ["Zr", 0.2027, 0.0041, 0.973], ["N", 0.5975, 0.905, 0.0662], ["O", 0.7673, 0.1509, 0.035], ["O", 0.6324, 0.143, 0.7828], ["O", 0.4027, 0.6633, 0.8711], ["Zr", 0.5197, 0.9745, 0.2231], ["O", 0.8446, 0.9214, 0.2202], ["O", 0.2405, 0.1875, 0.0621], ["N", 0.3565, 0.919, 0.9047], ["O", 0.7125, 0.9478, 0.5858], ["Zr", 0.2005, 0.9808, 0.5463], ["O", 0.3423, 0.8441, 0.5999], ["O", 0.7017, 0.3365, 0.6239], ["O", 0.6806, 0.0809, 0.2515], ["Al", 0.24, 0.2841, 0.9132], ["O", 0.7714, 0.9468, 0.8507], ["O", 0.9063, 0.8528, 0.4334], ["Al", 0.5431, 0.6047, 0.5294], ["O", 0.8953, 0.6071, 0.0351], ["N", 0.6185, 0.3354, 0.1242], ["Zr", 0.0109, 0.2232, 0.4345], ["O", 0.3377, 0.3946, 0.9801], ["O", 0.8919, 0.3464, 0.3312], ["O", 0.5369, 0.9277, 0.7478], ["O", 0.442, 0.5329, 0.4198], ["O", 0.3864, 0.3979, 0.2315], ["O", 0.5652, 0.4358, 0.8967], ["Zr", 0.9631, 0.9164, 0.8019], ["O", 0.1458, 0.9293, 0.1362], ["O", 0.9111, 0.5744, 0.3988], ["O", 0.7403, 0.5423, 0.1945], ["O", 0.2671, 0.149, 0.8263], ["O", 0.1502, 0.3013, 0.314], ["Zr", 0.4532, 0.083, 0.811], ["Zr", 0.5108, 0.9364, 0.5646], ["Zr", 0.7925, 0.4361, 0.4655], ["Zr", 0.0508, 0.7276, 0.0212], ["O", 0.3596, 0.0705, 0.615], ["O", 0.2906, 0.6013, 0.6948], ["Zr", 0.0185, 0.2114, 0.7588], ["Zr", 0.4372, 0.2568, 0.1189], ["O", 0.1316, 0.8382, 0.886], ["Zr", 0.4149, 0.4809, 0.7905], ["O", 0.5175, 0.4906, 0.6408], ["Zr", 0.5689, 0.4934, 0.2693], ["O", 0.3476, 0.3023, 0.5075], ["O", 0.0809, 0.2939, 0.9427], ["Zr", 0.6729, 0.2656, 0.9173], ["O", 0.4994, 0.1762, 0.9646], ["O", 0.4462, 0.2704, 0.719], ["Zr", 0.2281, 0.763, 0.2482], ["N", 0.0383, 0.7228, 0.2142], ["O", 0.8616, 0.7765, 0.7098], ["O", 0.979, 0.1368, 0.2246], ["O", 0.141, 0.1821, 0.6068], ["O", 0.6454, 0.7051, 0.9086], ["O", 0.828, 0.5383, 0.6224], ["Zr", 0.0748, 0.2701, 0.144], ["O", 0.1352, 0.4429, 0.5144], ["O", 0.0709, 0.6761, 0.6058], ["O", 0.0913, 0.5932, 0.8837], ["Zr", 0.7711, 0.9642, 0.0463], ["Zr", 0.7614, 0.138, 0.6372], ["Al", 0.8294, 0.4027, 0.722], ["O", 0.2498, 0.6998, 0.0622], ["O", 0.0724, 0.0512, 0.4228], ["O", 0.9118, 0.2914, 0.575], ["O", 0.0448, 0.0668, 0.8883], ["O", 0.9006, 0.3506, 0.1006], ["O", 0.393, 0.8409, 0.1874], ["Zr", 0.6851, 0.8102, 0.7574]]}, "structure_after_r2scan": {"lattice_angstrom": [[11.059, -0.269, 0.163], [-0.269, 10.808, 0.091], [0.163, 0.091, 10.871]], "sites_fractional": [["O", 0.9259, 0.8641, 0.9909], ["Zr", 0.99, 0.4654, 0.9371], ["Zr", 0.2767, 0.7494, 0.7979], ["Zr", 0.672, 0.5508, 0.0038], ["O", 0.6571, 0.5874, 0.4236], ["O", 0.6361, 0.3475, 0.3773], ["O", 0.7941, 0.4518, 0.8861], ["Zr", 0.0162, 0.9414, 0.2829], ["Zr", 0.9365, 0.7152, 0.5515], ["Zr", 0.2754, 0.4253, 0.3887], ["O", 0.2506, 0.5819, 0.2766], ["O", 0.8307, 0.1245, 0.4457], ["Zr", 0.5374, 0.2946, 0.5455], ["Zr", 0.3134, 0.5381, 0.0882], ["O", 0.9169, 0.0618, 0.6888], ["O", 0.4183, 0.1252, 0.2338], ["O", 0.0584, 0.8807, 0.6402], ["O", 0.5642, 0.9018, 0.3946], ["Zr", 0.9316, 0.5493, 0.2173], ["O", 0.5828, 0.1197, 0.545], ["Zr", 0.4686, 0.7825, 0.0233], ["Al", 0.2981, 0.2205, 0.6534], ["O", 0.5563, 0.7415, 0.6098], ["O", 0.1876, 0.8721, 0.3913], ["N", 0.504, 0.6013, 0.114], ["Zr", 0.1411, 0.5062, 0.6687], ["O", 0.8307, 0.2481, 0.7974], ["Zr", 0.7592, 0.2588, 0.2134], ["O", 0.2461, 0.354, 0.7542], ["Zr", 0.7533, 0.9645, 0.3995], ["N", 0.999, 0.4172, 0.7567], ["O", 0.1126, 0.4722, 0.1041], ["Zr", 0.2058, 0.0021, 0.9662], ["N", 0.6021, 0.9092, 0.0765], ["O", 0.7695, 0.1581, 0.0403], ["O", 0.6349, 0.1456, 0.7853], ["O", 0.3895, 0.6324, 0.8993], ["Zr", 0.5183, 0.9796, 0.2313], ["O", 0.8434, 0.9279, 0.2225], ["O", 0.2325, 0.1866, 0.0622], ["N", 0.3596, 0.9078, 0.915], ["O", 0.712, 0.9401, 0.5881], ["Zr", 0.1863, 0.9725, 0.5513], ["O", 0.3173, 0.8394, 0.6327], ["O", 0.7116, 0.3365, 0.6161], ["O", 0.6786, 0.088, 0.2624], ["Al", 0.2374, 0.2763, 0.9114], ["O", 0.7686, 0.9421, 0.8549], ["O", 0.9051, 0.8594, 0.4312], ["Al", 0.5321, 0.6054, 0.528], ["O", 0.9118, 0.6111, 0.0317], ["N", 0.6196, 0.3429, 0.1204], ["Zr", 0.0081, 0.23, 0.43], ["O", 0.3417, 0.3867, 0.9731], ["O", 0.8854, 0.3619, 0.3372], ["O", 0.5355, 0.9267, 0.7497], ["O", 0.4347, 0.5433, 0.4144], ["O", 0.3851, 0.4017, 0.2238], ["O", 0.5708, 0.4341, 0.8914], ["Zr", 0.9557, 0.9177, 0.8002], ["O", 0.1411, 0.928, 0.1314], ["O", 0.9058, 0.5957, 0.3982], ["O", 0.7424, 0.5478, 0.1929], ["O", 0.2801, 0.1391, 0.8358], ["O", 0.1493, 0.3057, 0.3024], ["Zr", 0.4594, 0.0801, 0.8158], ["Zr", 0.4942, 0.9269, 0.5724], ["Zr", 0.7819, 0.4607, 0.4638], ["Zr", 0.0535, 0.7412, 0.0257], ["O", 0.3569, 0.0636, 0.6126], ["O", 0.312, 0.5874, 0.6929], ["Zr", 0.0159, 0.2158, 0.7548], ["Zr", 0.436, 0.2597, 0.1149], ["O", 0.1305, 0.8482, 0.8704], ["Zr", 0.4212, 0.4658, 0.7875], ["O", 0.5256, 0.4799, 0.6321], ["Zr", 0.5638, 0.5037, 0.2682], ["O", 0.3555, 0.2999, 0.5057], ["O", 0.0799, 0.2957, 0.9363], ["Zr", 0.6792, 0.2669, 0.9199], ["O", 0.5039, 0.1687, 0.9711], ["O", 0.4479, 0.2646, 0.7207], ["Zr", 0.2237, 0.7602, 0.2519], ["N", 0.0374, 0.7237, 0.2165], ["O", 0.8541, 0.767, 0.715], ["O", 0.9722, 0.1455, 0.2295], ["O", 0.1463, 0.1629, 0.6206], ["O", 0.6349, 0.7068, 0.9076], ["O", 0.8342, 0.5444, 0.6207], ["Zr", 0.0753, 0.2733, 0.1371], ["O", 0.1358, 0.4135, 0.5089], ["O", 0.0923, 0.6556, 0.5823], ["O", 0.1176, 0.6079, 0.8717], ["Zr", 0.7757, 0.9683, 0.0489], ["Zr", 0.7641, 0.1402, 0.6371], ["Al", 0.8364, 0.4082, 0.72], ["O", 0.2479, 0.7094, 0.064], ["O", 0.0759, 0.0603, 0.4201], ["O", 0.9237, 0.2795, 0.5857], ["O", 0.0499, 0.0679, 0.8783], ["O", 0.9068, 0.3633, 0.105], ["O", 0.3946, 0.8402, 0.1963], ["Zr", 0.6817, 0.8123, 0.7504]]}, "run_times": ["r²SCAN and HSE06 on the channel's crystal in our DFT code (8 atoms): 26 s on 16 vCPUs (Intel Xeon).", "melt, quench and vibrations of the glass with PET-MAD, 6 runs (103 atoms): 1,138 to 2,050 s each on 4 vCPUs (AMD EPYC, Intel Xeon).", "r²SCAN relaxation of the glass in our DFT code, 6 runs (103 atoms): 181 to 484 s each on 16 vCPUs (AMD EPYC, Intel Xeon).", "levels of the glass in our DFT code, once with HSE06 and twice with dielectric-dependent PBE0, 6 runs (103 atoms): 314 to 489 s each on 16 vCPUs (Intel Xeon).", "melt and quench of the insulator on the channel with PET-MAD, 10 runs (217 atoms): 879 to 1,432 s each on 16 vCPUs (AMD EPYC).", "r²SCAN relaxation of the stack in our DFT code, 10 runs (217 atoms): 116 to 208 s each on 16 vCPUs (AMD EPYC, Intel Xeon)."]}